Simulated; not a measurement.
{"formula": "Zr4O", "space_group": "R-3", "property": "surface energy and work function", "of": {"face": "(0 0 0 1)", "terminations": ["3 Zr, with O at 1.29 Å and 3 Zr at 2.57 Å beneath it as cut", "O, with 3 Zr at 1.32 Å and 3 Zr at 3.87 Å beneath it as cut"]}, "method": {"name": "r²SCAN on a slab", "program": "dft", "known_error": "In our r²SCAN tests, work functions were 0.2 eV too low on average and up to 0.7 (37 faces of 16 crystals), and five elements' mean surface energies within 21% of measurement; compounds' are untested."}, "notes": ["The surface stress is rough: in our test on one face of a metal, it went from 0.8 to 1.9 N/m with the mesh and the thickness.", "The cut breaks 32.5 Zr–Zr (3.20 to 3.26 Å) and 10.8 Zr–O (2.27 Å) bonds per nm², for the two new faces together.", "The slab's two sides differ, so its energy and stress are their means, and any pair of numbers is in the order of the terminations.", "The slab is bare and stoichiometric. A learned potential (PET-OMat) chose its cut and starting positions, from which r²SCAN relaxed it, with its middle held. A reconstruction may have been missed, and no other thickness was tried."], "structure": {"cell": {"a": 5.653, "c": 31.114}, "sites": [["Zr", "18f", 0.0011, 0.3302, 0.2076], ["Zr", "18f", 0.0016, 0.3427, 0.3747], ["O", "3a", 0, 0, 0], ["O", "6c", 0, 0, 0.25]], "relaxed_in": "r²SCAN", "starting_structure": "a calculated one from the Materials Project", "slab": {"atoms": 15, "thickness_A": 10.4, "surface_cell": {"a": 5.65, "b": 5.65, "gamma": 120.0}}}, "values": {"mean_surface_energy_J_per_m2": 1.81, "work_function_eV": [4.3, 3.77], "mean_tensile_surface_stress_averaged_over_directions_N_per_m": 0.6, "outer_atoms_move_out_from_slab_middle_A": [{"Zr": -0.08}, {"O": -0.41}]}, "ground_state": {"method": "r²SCAN", "program": "dft", "energy_above_hull_meV_per_atom": 0, "magnetic_order": "none"}, "notes_on_the_results": {"notes": ["Another cut of this face gives 1.82 J/m², as the mean of its two sides.", "Another cut of this face gives 1.99 J/m²."]}, "run_times": {"this_property": ["The learned potential PET-OMat, first guess at the structure, which DFT may not use (15 atoms): 10 s on 4 vCPUs (Intel Xeon).", "The learned potential PET-OMat, screening and relaxations of candidate slabs, 4 runs (at most 112 atoms): from 31 s (1 face) to 5.5 min (16 faces) on 16 vCPUs, summing to 9.1 min.", "r²SCAN relaxation in a fixed cell (15 atoms, 49 k-points, cell with vacuum, 5 steps): 51 s on 4 vCPUs (Intel Xeon 6975P-C).", "r²SCAN relaxation in a fixed cell, 6 runs (cell with vacuum): from 7 s (15 atoms, 49 k-points, 4 steps) to 6.2 min (90 atoms, 16 k-points, 7 steps) on 16 vCPUs (Intel Xeon), summing to 17 min.", "r²SCAN single point (15 atoms, 100 k-points, cell with vacuum): 36 s on 4 vCPUs (Intel Xeon 6975P-C).", "r²SCAN single point, 7 runs: from 11 s (15 atoms, 100 k-points, cell with vacuum) to 2.6 min (45 atoms, 50 k-points, cell with vacuum) on 16 vCPUs, summing to 12 min.", "r²SCAN single point, 3 runs (15 atoms, 700 k-points): 1.8 to 2.9 min each on 4 vCPUs, summing to 6.5 min.", "r²SCAN single point (30 atoms, 420 k-points): 80 s on 16 vCPUs (AMD EPYC).", "Together these used 11 vCPU-hours.", "These runs were for 7 cuts of its faces together."]}}